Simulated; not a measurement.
{"formula": "Ca2PbOsO6", "space_group": "R3", "property": "Mössbauer parameters", "of": {"nucleus": "189Os"}, "method": {"name": "r²SCAN", "program": "dft", "known_error": "These runs use the DFT code's usual PAW data, as the ground state did."}, "notes": ["The parameters are for atoms at rest. Velocities are for the γ ray of 36.2 keV. The coupling is eQVzz, for the ground level's tabulated quadrupole moment Q of +860 mb (Stone, IAEA, INDC(NDS)-0833, 2021).", "The hyperfine field rests on the calculated magnetic order, leaves out its orbital and dipolar parts, which can be as large, and isn't given as a value. It has hardly been tested at this nucleus, and may be several times off.", "The isomer shift is against a source of ¹⁸⁹Ir, from the density at the nucleus by a straight line that is fitted to the measured shifts of 5 sites. So few sites, none of them in an alloy, make the known error itself unsure, and three of them are complex ions, which we calculated in salts of our own choice. We haven't compared this nucleus's calculated couplings with measured ones.", "Spin–orbit coupling is left out, which can move the gradients at and beside Pb and Os. In our tests it moved some heavy elements' by next to nothing, and Bi's in Bi₂Se₃ by over half.", "The gradients are those of the magnetic state, whose order, uneven filling of the orbitals or slight distortion can give a site a gradient or an asymmetry that the structure's symmetry forbids.", "The gradient at Os depends on how its open d shell is filled, which spin–orbit coupling, left out here, can change. In our tests on four salts of Fe with nearly degenerate d orbitals, the splittings were mostly 1.6 to 3 times too large.", "The remaining notes are on the crystal's structure and ground state.", "Without a U, r²SCAN can turn an insulating oxide or halide with moments into a metal.", "The magnetic orders were compared without spin–orbit coupling, which is strong on Os, and can change which is lowest.", "r²SCAN can give a metal moments that are too large, or that the real one lacks, and can choose the wrong order."], "caution": "The crystal's structure or ground state is in some doubt; see the notes after the results.", "values": {"sites": {"Os": {"isomer_shift_mm_per_s": -0.76, "quadrupole_coupling_mm_per_s": 2.06, "Vzz_1e21_V_per_m2": 2.89, "asymmetry": 0, "Vzz_axis": "along c", "contact_hyperfine_field_T": null}}}, "structure": {"cell": {"a": 5.704, "c": 15.342}, "sites": [["Ca", "3a", 0, 0, 0], ["Ca", "3a", 0, 0, 0.4863], ["Pb", "3a", 0, 0, 0.2187], ["Os", "3a", 0, 0, 0.6915], ["O", "9b", 0.0041, 0.7342, 0.6083], ["O", "9b", 0.0138, 0.2924, 0.7537]], "relaxed_in": "r²SCAN", "starting_structure": "a calculated one from the Alexandria database"}, "ground_state": {"method": "r²SCAN", "program": "dft", "energy_above_hull_meV_per_atom": 65, "magnetic_order": "ferromagnetic"}, "notes_on_the_results": {"notes": ["At Os the calculation gives a contact hyperfine field of −77.0 T, counted as positive along the crystal's net spin moment.", "By Löwdin's projections in the DFT code, Os's d orbitals hold 5.61 electrons, and dxy + dx²−y² − (dxz + dyz)/2 − dz² is −0.01, with z along the axis of Vzz. These counts move charge from anions to cations, so they compare only between sites with like neighbours, and to about 0.03 electron. A positive imbalance makes Vzz more positive, but uneven p orbitals, which aren't counted, often outweigh it.", "The remaining notes are on the crystal's structure and ground state.", "The Os ions lie on a symmetry axis and, by a rough count from the net moment, may have their d level partly filled. Uniform strains that split it led to no clearly lower state, but no run started from a Jahn–Teller distortion that alternates from ion to ion. So r²SCAN could have missed a gap that needs such a distortion, or an order of the orbitals or charges."]}, "run_times": {"this_property": ["r²SCAN single point with electric field gradients (10 atoms, 15×15×15 k-mesh, spin-polarised): 2.8 min on 16 vCPUs (Intel Xeon).", "r²SCAN single point with electric field gradients on a coarser k-mesh as a check (10 atoms, 11×11×11 k-mesh, spin-polarised): 80 s on 16 vCPUs (Intel Xeon).", "r²SCAN single point (10 atoms, 9×9×9 k-mesh, spin-polarised): 88 s on 16 vCPUs (Intel Xeon).", "Together these used 89 vCPU-minutes."]}}